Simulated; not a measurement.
{"formula": "Y3NiAg", "space_group": "C2/m", "property": "Bader charges", "method": {"name": "r²SCAN, with Bader's analysis of the density", "program": "our DFT code", "known_error": "In our tests on over 100 crystals, our DFT code's and VASP's mean charges of an element differed by 0.01 e in the median, and by about 0.3 e at most, in perchlorates, where our DFT code's match a calculation with all the electrons."}, "notes": ["Sites are numbered by element in the order of the structure's list, and are given only where an element's atoms differ by 0.05 e or more.", "A Bader charge is not an oxidation state: in a salt it's usually smaller, and in an alloy it also counts how the atoms share the space.", "Our own script averages the atoms' charges, and gives any maximum of the density on a bond between two like atoms of a non-metal or metalloid to those atoms.", "Electrons between the atoms, as in an electride, count as an atom's unless the density has a maximum there."], "caution": "The crystal's structure or ground state is in some doubt; see the notes after the results.", "values": {"mean_charges_e": {"Y": 1.28, "Ni": -2.14, "Ag": -1.69}, "charges_of_unlike_sites_e": {"Y1": 1.07, "Y2": 1.4, "Y3": 1.36}, "mean_basin_volumes_Å3": {"Y": 20.3, "Ni": 28.1, "Ag": 34.7}}, "structure": {"cell": {"a": 10.175, "b": 6.471, "c": 8.458, "beta": 117.22}, "sites": [["Y", "4i", 0.0327, 0, 0.2271], ["Y", "4i", 0.2891, 0, 0.6835], ["Y", "4i", 0.3199, 0, 0.126], ["Ni", "4g", 0, 0.3072, 0], ["Ag", "4h", 0, 0.286, 0.5]], "relaxed_in": "r²SCAN", "starting_structure": "a calculated one from the Alexandria database"}, "ground_state": {"method": "r²SCAN", "program": "our DFT code", "energy_above_hull_meV_per_atom": 64, "magnetic_order": "ferromagnetic", "kind_of_order_is_decided_in_this_method": false}, "notes_on_the_results": {"notes": ["The remaining notes are on the crystal's structure and ground state.", "The magnetic order is undecided, since a rougher run with opposed spins, which are slight within the atomic spheres, ended near or below parallel spins and wasn't followed up. DFT often gives a metal weak moments that the real one lacks, so this one's may not be real."]}, "run_times": {"this_property": ["Our DFT code, r²SCAN single point with Bader charges (10 atoms, 384 k-points, spin-polarised): 92 s on 16 vCPUs (AMD EPYC)."]}}